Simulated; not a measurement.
{"guest": "I", "face": "γ-TiAl(110)", "about": "I in place of Ti, from the face inwards. That bears on whether it gathers at the face of a growing film of TiAl, or is buried in it. The face was cut from the crystal with a = 2.81, c = 4.06 Å, with Al outermost. Its indices are those of the usual four-atom cell, whose a is √2 times that one. In r²SCAN+rVV10 a thinner clean slab has a lower magnetic state, which isn't used.", "method": "Plane-wave PAW DFT in VASP 6.6.1, with its usual datasets at 450 eV. rev-vdW-DF2 made the structures, from the proposals of the learned potential PET-MAD. RPBE, BEEF-vdW and r²SCAN+rVV10 are single points on those, with all lengths scaled to each one's own lattice. The face is an ideal one, in a small cell with no other defect, and energies are electronic unless they say otherwise. The slab is Al30Ti24, 11.2 Å thick with its lowest 18 atoms held, in a cell of 0.68 nm² by 24.7 Å. Its k-mesh is 3×3 for structures and 4×4 shifted for energies, which are extrapolated from a Gaussian smearing of 0.2 eV, and have a dipole correction. The slab's runs have no spin, and each state was tested for a magnet from one start in rev-vdW-DF2. Against rev-vdW-DF2's, lengths are +1.2% in RPBE, +0.4% in BEEF-vdW, +0.0% in r²SCAN+rVV10. The guest is counted from HI less ½ H2, in the gas, and the atom that it replaces from solid Ti, which needn't be in equilibrium with this compound.", "search": "One Ti atom was replaced in each of 2 of its planes. At each site, PET-MAD relaxed 32 starts up to 1.5 Å off the site, and DFT the lowest one or two that stayed within 2.4 Å of it and left the other atoms on theirs. Any structure in which whole planes of the film had slid was set aside, even if lower, since these values are for the unfaulted film. The guest may be lower between the atoms, on top of the face, or where a neighbour has filled the site, none of which is sought here, and nor is any barrier.", "known_errors": ["Our check against measurements, mostly quoted ones, had only lone atoms in pure metals, with no halogen and only two on a lattice site. It added the interstitials' zero-point energies. For the deepest H's energy against the enthalpy of solution in the bulk, in 14 cases (H), rev-vdW-DF2 was off by a mean 0.11 eV (24% of their mean size), and by 21% in the changes between them, which met our mark. The first figure is 42% in RPBE, 52% in BEEF-vdW and 23% in r²SCAN+rVV10. For the face's state against the deepest, beside the enthalpy of segregation, in 15 cases (C, S, Si and H), rev-vdW-DF2 was off by a mean 0.29 eV (23% of their mean size), and by 56% in the changes between them, which missed our mark. The first figure is 25% in RPBE, 25% in BEEF-vdW and 30% in r²SCAN+rVV10. Those on a lattice site were off by 0.70 eV (50%) and 0.75 eV (79%), against measurements that we had marked beforehand as weak.", "In random samples, the differences between a case's states and tops moved by a mean 0.01 eV (1% of their mean size) and at most 0.10 eV, in 174 cases, with two more k-points each way in rev-vdW-DF2. Lone atoms' formation energies then moved by a mean 0.01 eV (1% of their mean size) and at most 0.14 eV, in 171 cases. The Bader charges' grid wasn't tested.", "Our DFT code, a second code with its own datasets, differed on the energies between states and tops by a mean 0.02 eV (1% of their mean size) and at most 0.14 eV, in 122 cases, and in r²SCAN+rVV10 by a mean 0.02 eV (1% of their mean size) and at most 0.15 eV, in 122 cases. It didn't repeat the formation energies.", "On lattice sites, a larger slab moved those differences in rev-vdW-DF2 by a mean 0.11 eV (13% of their mean size) and at most 0.53 eV, in 18 cases, and the formation energies by a mean 0.09 eV (5% of their mean size) and at most 0.59 eV, in 20 cases.", "Between the atoms, a larger slab moved those differences in rev-vdW-DF2 by a mean 0.08 eV (4% of their mean size) and at most 0.37 eV, in 9 cases, and the formation energies by a mean 0.05 eV (4% of their mean size) and at most 0.20 eV, in 9 cases.", "With three times the starts, on the same potential, 1 of 119 states and 1 of 15 tops were new or over 0.05 eV lower."], "sites": [{"site_under_the_outermost_atoms_Å": 1.3, "the_guest_lies": "beside or over the vacancy, rather than in it", "formation_energy_eV": {"rev-vdW-DF2": 0.51, "RPBE": 1.12, "BEEF-vdW": 0.87, "r²SCAN+rVV10": 0.93, "range": "0.61 eV, 71% of their mean size", "signs": "agree"}, "energy_over_that_at_4.2_Å_eV": {"rev-vdW-DF2": -2.13, "RPBE": -2.21, "BEEF-vdW": -2.24, "r²SCAN+rVV10": -2.16, "range": "0.11 eV, 5% of their mean size", "signs": "agree"}, "in_rev-vdW-DF2": {"move_off_the_site_Å": 1.92, "height_over_the_clean_face's_outermost_atoms_Å": 0.61, "nearest_neighbours_Å": {"Al": [2.92, 2.92, 2.95, 2.96], "Ti": [3.26, 3.26]}, "bader_charge_e": -0.81, "largest_move_of_a_film_atom_Å": 0.52, "it_and_its_neighbours_Å": "I 0.00 0.00 0.61; Al 2.83 -0.49 0.10; Al -2.83 0.48 0.10; Al 1.93 2.18 0.12; Al -1.93 -2.19 0.12; Ti -0.90 2.54 -1.22; Ti 0.90 -2.54 -1.22"}}, {"site_under_the_outermost_atoms_Å": 4.2, "the_guest_lies": "in the site", "formation_energy_eV": {"rev-vdW-DF2": 2.64, "RPBE": 3.33, "BEEF-vdW": 3.11, "r²SCAN+rVV10": 3.09, "range": "0.69 eV, 23% of their mean size", "signs": "agree"}, "in_rev-vdW-DF2": {"move_off_the_site_Å": 0.04, "height_over_the_clean_face's_outermost_atoms_Å": -4.12, "nearest_neighbours_Å": {"Ti": [2.69, 2.71, 2.75, 2.75], "Al": [2.96, 2.96, 2.98, 2.98, 3.0, 3.0, 3.01, 3.01]}, "bader_charge_e": -1.13, "largest_move_of_a_film_atom_Å": 0.19, "it_and_its_neighbours_Å": "I 0.00 0.00 -4.12; Ti 0.00 0.00 -6.81; Ti 0.00 0.00 -1.41; Ti 0.92 -2.59 -4.11; Ti -0.93 2.59 -4.11; Al 1.53 2.09 -5.56; Al -1.53 -2.09 -5.56; Al 2.49 -0.69 -5.58; Al -2.50 0.69 -5.58; Al 1.54 2.10 -2.62; Al -1.54 -2.10 -2.62; Al 2.51 -0.69 -2.61; Al -2.51 0.69 -2.61"}}], "doubts": ["Some of these results are doubtful; see the notes after them."], "notes_on_the_results": {"doubts": ["The state at 1.3 Å isn't the lowest that was found. A structure with the guest over 2.4 Å from the site lies 0.28 eV lower, in rev-vdW-DF2 on the structures' mesh, and such structures weren't sought for themselves."]}, "run_times": ["rev-vdW-DF2 single points on a crystal at several volumes in VASP, 2 runs (2 atoms): 267 to 539 s each on 16 vCPUs (AMD EPYC, Intel Xeon).", "RPBE single points on a crystal at several volumes in VASP, 2 runs (2 atoms): 44 to 63 s each on 16 vCPUs (AMD EPYC).", "BEEF-vdW single points on a crystal at several volumes in VASP, 2 runs (2 atoms): 256 to 542 s each on 16 vCPUs (AMD EPYC, Intel Xeon).", "r²SCAN+rVV10 single points on a crystal at several volumes in VASP, 2 runs (2 atoms): 143 to 160 s each on 16 vCPUs (AMD EPYC).", "a search with the learned potential PET-MAD, 3 runs (54 atoms): 28 to 42 s each on 16 vCPUs (AMD EPYC, Intel Xeon).", "rev-vdW-DF2 relaxation of a slab in VASP, with the learned potential PET-MAD choosing the steps, 6 runs (54 atoms): 562 to 2,256 s each on 16 vCPUs (AMD EPYC, Intel Xeon).", "rev-vdW-DF2 single point on a slab in VASP, with Bader's charges by critic2, 3 runs (54 atoms): 513 to 651 s each on 16 vCPUs (AMD EPYC, Intel Xeon).", "RPBE, BEEF-vdW and r²SCAN+rVV10 single points on a slab in VASP, 3 runs (54 atoms): 2,292 to 2,807 s each on 16 vCPUs (AMD EPYC, Intel Xeon).", "rev-vdW-DF2 test for spin in VASP, 3 runs (54 atoms): 1,442 to 3,386 s each on 16 vCPUs (AMD EPYC, Intel Xeon).", "rev-vdW-DF2 relaxation of a molecule, and its single points in four functionals, in VASP, 2 runs (2 atoms): 132 to 291 s each on 16 vCPUs (AMD EPYC, Intel Xeon)."]}